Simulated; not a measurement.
{"formula": "BaSrNi", "space_group": "C2/m", "property": "magnetic ground state among collinear orders", "method": {"name": "r²SCAN+rVV10", "program": "dft", "known_error": "On metals of V to Ni other than oxides and halides in our tests, it told rightly whether a magnet has a net moment or is an antiferromagnet in 82 of 96, made strong magnets' net moments 14% too large on average, and gave moments to 13 of 22 that have no magnetic order. Its competing phases and elements may have used one too. Put on one zero, their energies agreed within 0.13 meV per atom in nine of ten, but about one magnetic run in fifty ended in another state."}, "notes": ["The moments are spins alone, and a site's is that within a sphere whose radius is about 0.4 of its atom's shortest bond.", "r²SCAN+rVV10 can give a metal moments that are too large, or that the real one lacks, and can choose the wrong order."], "caution": "Some of these results are doubtful; see the notes after them.", "values": {"magnetic_order": "antiferromagnetic", "kind_of_order_is_decided_in_this_method": true, "net_moment_μB_per_formula_unit": 0.0, "site_moments_μB": {"Ni": [0.41, -0.41]}, "list_of_orders": [{"order": "the ground state's order (spins opposed in all of the Ni–Ni pairs at 6.70 Å and all at 8.12 Å)", "energy_meV_per_magnetic_atom": -3.8}, {"order": "parallel spins", "energy_meV_per_magnetic_atom": 0}, {"order": "spins opposed in all of the Ni–Ni pairs at 6.70 Å and none at 8.12 Å", "energy_meV_per_magnetic_atom": 12.0}, {"order": "spins opposed in none of the Ni–Ni pairs at 6.70 Å and half at 8.12 Å", "energy_meV_per_magnetic_atom": 12.9}]}, "structure": {"cell": {"a": 16.101, "b": 4.235, "c": 7.158, "beta": 101.84}, "sites": [["Ba", "4i", 0.0908, 0, 0.2782], ["Sr", "4i", 0.3342, 0, 0.2146], ["Ni", "4i", 0.255, 0, 0.5612]], "relaxed_in": "r²SCAN+rVV10", "starting_structure": "a calculated one from the Alexandria database"}, "ground_state": {"method": "r²SCAN+rVV10", "program": "dft", "energy_above_hull_meV_per_atom": 44}, "notes_on_the_results": {"notes": ["By their coarse meshes of k-points, the list's energies can be several meV off.", "Spins are parallel out to 6.41 Å, and opposed in all of the Ni–Ni pairs at 6.66 Å and in all at 7.16 Å.", "This is the lowest state found from 14 collinear starts. The list's distances and energies, per Ni, are from rougher runs with fewer k-points, on the structure relaxed from parallel spins. With the two compared states relaxed and with the full k-points, this state lies 6.0 meV per Ni below parallel spins. The list leaves out further states, from +29 up."]}}